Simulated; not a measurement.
{"formula": "Sr3Sn2O7", "space_group": "Cmcm", "property": "Seebeck coefficient against doping and temperature", "of": {"carriers": "electrons"}, "method": {"name": "Boltzmann equation at a constant relaxation time, on HSE06's bands with spin–orbit coupling, as our own script fitted them to its levels and r²SCAN's", "program": "The DFT code and BoltzTraP2 26.3.1"}, "notes": ["BoltzTraP2 interpolated the bands from 119 k-points that symmetry leaves distinct, and misses further points near the edges by about 2 meV.", "Each mass is that of one parabolic band with as many electrons and the same conductivity or Seebeck coefficient.", "The values without an axis are for grains of all orientations side by side.", "While one sign of carrier conducts, the coefficient depends on how the relaxation time changes with energy, and not on its length. The second set of values has scattering in proportion to the density of states, which in doped crystals missed measurements by more, nearly always falling short, and sometimes had the wrong sign.", "The highest power factor is sought among the dopings of 10¹⁷ to 10²¹ per cm³ that give the coefficient the carriers' own sign, and leave the Fermi level within 0.5 eV of the gap.", "Doping only moves the Fermi level in the static crystal's bands, which is crude at 10²¹ per cm³. Phonon drag and polarons are left out, and whether the crystal can be so doped or so heated isn't calculated.", "The remaining notes are on the crystal's structure and ground state.", "The gap in r²SCAN is typically 20 to 30% too narrow, by our tests."], "caution": "Some of these results are doubtful; see the notes after them.", "structure": {"cell": {"a": 20.539, "b": 5.798, "c": 5.722}, "sites": [["Sr", "4c", 0, 0.2468, 0.25], ["Sr", "8g", 0.1868, 0.2387, 0.25], ["Sn", "8g", 0.0985, 0.7489, 0.25], ["O", "4c", 0, 0.6836, 0.25], ["O", "8e", 0.0843, 0, 0], ["O", "8e", 0.3898, 0, 0], ["O", "8g", 0.197, 0.8036, 0.25]], "relaxed_in": "r²SCAN", "starting_structure": "a calculated one from the Materials Project"}, "values": {"net_doping_per_cm3": [1e+18, 1e+19, 1e+20, 1e+21], "seebeck_coefficient_microvolt_per_K": {"300 K": [-377, -189, -58, null], "600 K": [-469, -274, -108, null], "900 K": [-523, -327, -148, null]}, "seebeck_coefficient_with_scattering_by_density_of_states_microvolt_per_K": {"300 K": [-326, -146, -31, null], "600 K": [-415, -223, -66, null], "900 K": [-468, -273, -102, null]}, "seebeck_coefficient_by_axis_microvolt_per_K": {"a": {"300 K": [-372, -184, -47, null], "600 K": [-454, -259, -82, null], "900 K": [-495, -297, -107, null]}, "b": {"300 K": [-378, -190, -60, null], "600 K": [-472, -278, -114, null], "900 K": [-530, -334, -156, null]}, "c": {"300 K": [-378, -190, -60, null], "600 K": [-472, -278, -114, null], "900 K": [-530, -334, -155, null]}}, "conductivity_over_relaxation_time_1e18_per_ohm_m_s": {"300 K": [0.07, 0.7, 6.5, null], "600 K": [0.067, 0.67, 6.3, null], "900 K": [0.064, 0.64, 6.0, null]}, "conductivity_over_relaxation_time_by_axis_1e18_per_ohm_m_s": {"a": {"300 K": [0.046, 0.45, 3.7, null], "600 K": [0.042, 0.41, 3.3, null], "900 K": [0.036, 0.35, 2.9, null]}, "b": {"300 K": [0.08, 0.8, 7.6, null], "600 K": [0.078, 0.78, 7.5, null], "900 K": [0.076, 0.76, 7.4, null]}, "c": {"300 K": [0.085, 0.84, 8.1, null], "600 K": [0.083, 0.82, 7.9, null], "900 K": [0.081, 0.8, 7.8, null]}}, "fermi_level_above_the_conduction_band_bottom_eV": {"300 K": [-0.05, 0.02, 0.18, null], "600 K": [-0.15, -0.02, 0.17, null], "900 K": [-0.28, -0.09, 0.14, null]}, "conductivity_mass_in_electron_masses": {"300 K": [0.4, 0.4, 0.44, null], "600 K": [0.42, 0.42, 0.45, null], "900 K": [0.44, 0.44, 0.47, null]}, "seebeck_mass_in_electron_masses": {"300 K": [0.4, 0.41, 0.42, null], "600 K": [0.41, 0.41, 0.43, null], "900 K": [0.42, 0.42, 0.43, null]}, "highest_power_factor_over_relaxation_time_1e10_W_per_m_K2_s": {"300 K": 2.7, "600 K": 7.5, "900 K": 13}, "doping_at_that_power_factor_per_cm3": {"300 K": 2e+19, "600 K": 6e+19, "900 K": 1e+20}, "seebeck_coefficient_at_that_power_factor_microvolt_per_K": {"300 K": -130, "600 K": -136, "900 K": -143}, "gap_of_these_bands_eV": 4.09}, "ground_state": {"method": "r²SCAN", "program": "dft", "energy_above_hull_meV_per_atom": 1, "magnetic_order": "none"}, "notes_on_the_results": {"notes": ["The bands are r²SCAN's, corrected by a fit to HSE06's own levels at 48 k-points. Near the edges the fit misses a point that is left out of it by about 10 meV, on average.", "The bands have a gap of 4.09 eV, against a gap of 3.15 eV in r²SCAN with spin–orbit coupling.", "Within 0.3 eV of their bottom, the conduction bands have minima at Γ (one valley). Near the valence band's top the fit misses one of HSE06's own levels by 50 meV.", "A null Seebeck coefficient at one doping is where the Fermi level would lie over 0.5 eV beyond the gap, which wasn't calculated."], "on_the_method": {"known_error": "In our only tests with gaps over 1 eV in r²SCAN, on three oxides and TiCoSb, whose gaps reach 2.2 eV, it fell short of all 14 measured coefficients, typically by a third."}}, "run_times": {"this_property": ["r²SCAN+SOC single point with band energies, 5 runs (24 atoms, 32 k-points): from 20 s (bands at 6 k-points) to 48 s (bands at 47 k-points) on 16 vCPUs (AMD EPYC), summing to 3.2 min.", "Gaussian-process model of a hybrid's correction to the bands, 4 runs: 1 to 2 s each on 4 vCPUs (AMD EPYC), summing to 6 s.", "HSE06+SOC single point with band energies, 6 runs (24 atoms, 15 k-points, light settings): from 82 s (bands at 6 k-points) to 1.9 min (bands at 9 k-points) on 32 vCPUs (AMD EPYC), summing to 9.7 min.", "BoltzTraP2, band interpolation and Boltzmann transport (24 atoms, 23 bands, 119 irreducible k-points): 6 s on 4 vCPUs (AMD EPYC).", "BoltzTraP2, band interpolation and search for valleys (24 atoms, 23 bands, 119 irreducible k-points): 2 s on 4 vCPUs (AMD EPYC).", "Together these used 6.1 vCPU-hours."]}}